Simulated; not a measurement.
{"formula": "Sr2CaBi2", "space_group": "P-3m1", "property": "Bader charges", "method": {"name": "r²SCAN+rVV10, with Bader's analysis of the density", "program": "our DFT code", "known_error": "In our tests on over 100 crystals, our DFT code's and VASP's mean charges of an element differed by 0.01 e in the median, and by about 0.3 e at most, in perchlorates, where our DFT code's match a calculation with all the electrons."}, "notes": ["A Bader charge is not an oxidation state: in a salt it's usually smaller, and in an alloy it also counts how the atoms share the space.", "Our own script averages the atoms' charges, and gives any maximum of the density on a bond between two like atoms of a non-metal or metalloid to those atoms.", "The values leave out spin–orbit coupling.", "The remaining notes are on the crystal's structure and ground state.", "The ground state's two gaps alone don't show whether spin–orbit coupling has inverted the bands.", "Without spin–orbit coupling, the gap in r²SCAN+rVV10 of a compound of Pb, Bi or Po can be far wider than the real one, as it is in PbTe and Bi₂Te₃.", "With spin–orbit coupling a gap in r²SCAN+rVV10 is usually too narrow, unless the bands are inverted, so it needn't be nearer the real one than the gap without."], "values": {"mean_charges_e": {"Sr": 1.34, "Ca": 1.39, "Bi": -2.04}, "mean_basin_volumes_Å3": {"Sr": 23.1, "Ca": 18.0, "Bi": 63.3}}, "structure": {"cell": {"a": 5.554, "c": 7.14}, "sites": [["Sr", "2d", "1/3", "2/3", 0.3107], ["Ca", "1a", 0, 0, 0], ["Bi", "2d", "1/3", "2/3", 0.7955]], "relaxed_in": "r²SCAN+rVV10", "starting_structure": "a guess, made by putting other elements into another crystal's structure, and relaxing or resizing it with learned potentials"}, "ground_state": {"method": "r²SCAN+rVV10", "program": "our DFT code", "energy_above_hull_meV_per_atom": 64, "magnetic_order": "none"}, "run_times": {"this_property": ["Our DFT code, r²SCAN+rVV10 single point with Bader charges (5 atoms, 288 k-points): 14 s on 4 vCPUs (AMD EPYC)."]}}